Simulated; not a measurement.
{"formula": "BiAuO3", "space_group": "Pbcm", "property": "relaxed structure and formation energy", "method": {"name": "r²SCAN", "program": "dft", "known_error": "On oxides and halides in our tests, it missed measured formation enthalpies by 0.07 eV per atom and volumes by 1% on average. Its competing phases and elements may have used any of our builds. Put on one zero, their energies agreed within 0.13 meV per atom in nine of ten, but about one magnetic run in fifty ended in another state."}, "notes": ["A learned potential took the relaxation's first steps, and DFT finished it. No distortion of lower symmetry was looked for, except any that an order of spins or orbitals brings, so the crystal may be unstable against one.", "The values with spin–orbit coupling rest on a further run, with no atom moved. All the others leave it out. In our tests on four compounds of Pb, formation energies lay 0.12 eV per atom below measured enthalpies on average without the coupling, and 0.03 below with it.", "The hull is built from a list of measured and predicted phases of these elements, in the same method. Most of those were relaxed by a learned potential and then loosely by DFT, which in a few left the potential's cell as it was.", "In our tests the cohesive energies of 22 transition metals missed by 0.4 eV per atom on average, and a compound carries its elements' errors in proportion.", "Without spin–orbit coupling, which lowers free atoms of Tl, Pb, Bi and Po, the cohesive energy is too high.", "A label such as O1 counts that element's sites, in the structure's order.", "The formation energy is relative to rhombohedral Bi, fcc Au and O₂ molecules."], "caution": "Some of these results are doubtful; see the notes after them.", "values": {"formation_energy_eV_per_atom": -0.755, "energy_above_hull_meV_per_atom": 5, "cohesive_energy_eV_per_atom": 3.6, "band_gap_eV": 0.99, "gap_is_direct": false, "least_direct_gap_eV": 1.24, "density_g_per_cm3": 10.16, "volume_Å3_per_atom": 14.83, "magnetic_order": "none", "formation_energy_with_spin_orbit_eV_per_atom": -0.676, "band_gap_with_spin_orbit_eV": 0.95, "least_direct_gap_with_spin_orbit_eV": 1.22, "dimensions_of_bonding": 3, "is_polar": false, "nearest_neighbours_Å": {"Au–O": 1.99, "Bi–O": 2.29}, "neighbours": {"Bi": "8 O (2 at 2.29, 2 at 2.37 and 4 at 2.72 Å)", "Au": "4 O (2 at 1.99 and 2 at 2.00 Å) [AuO₄ square, angles 85 to 92°]", "O1": "2 Au at 2.00 Å (121° apart) and 2 Bi at 2.72 Å", "O2": "1 Au at 1.99 Å and 3 Bi (1 at 2.29, 1 at 2.37 and 1 at 2.72 Å)"}, "shortest_distances_of_other_pairs_Å": {"Bi–Au": 3.34, "Au–Au": 3.48, "Bi–Bi": 3.82}, "lowest_mixture_of_other_formulas": [{"formula": "Bi4Au2O9", "space_group": "Pbca", "share_of_atoms": 0.6, "formation_energy_eV_per_atom": -0.959, "structure_is_from": "the Materials Project"}, {"formula": "BiAu3O6", "space_group": "C2/m", "share_of_atoms": 0.4, "formation_energy_eV_per_atom": -0.462, "structure_is_by_analogy": true}], "energy_above_that_mixture_meV_per_atom": 5}, "structure": {"cell": {"a": 4.057, "b": 13.06, "c": 5.599}, "sites": [["Bi", "4d", 0.2044, 0.0765, 0.25], ["Au", "4d", 0.4119, 0.8293, 0.25], ["O", "4c", 0.3461, 0.25, 0], ["O", "8e", 0.2299, 0.5732, 0.5109]], "relaxed_in": "r²SCAN", "before_relaxation": {"source": "a guess, made by putting other elements into another crystal's structure, and relaxing or resizing it with learned potentials", "space_group": "Pbcm", "cell": {"a": 4.037, "b": 13.134, "c": 5.596}, "sites": [["Bi", "4d", 0.2137, 0.0757, 0.25], ["Au", "4d", 0.4101, 0.8294, 0.25], ["O", "4c", 0.3482, 0.25, 0], ["O", "8e", 0.2348, 0.5722, 0.5088]]}}, "notes_on_the_results": {"notes": ["Through its 8 O, Bi shares edges with 6 Bi and 4 Au, and corners with 2 Bi and 2 Au. Through its 4 O, Au shares edges with 4 Bi, and corners with 2 Bi and 2 Au (Au–O–Au 121°).", "The strongest bonds, judged by their lengths, form layers, but the longer bonds between those, of which the shortest is Bi–O at 2.72 Å, add up to enough for the network to count as three-dimensional.", "Another structure of this formula, one from Alexandria in space group Pnma, lies 34 meV per atom above the crystal.", "The relaxed crystal is itself among the listed phases, one built by analogy with a form of LaAuO₃.", "No moments survive from a start with parallel spins.", "The band gap is indirect, from Γ to the zone-boundary point k = (0, 0, 0.5). The least direct gap lies at Γ. Here k is in the reciprocal axes of the conventional cell.", "In our tests on compounds of Rh, Ir, Pd, Pt or Au with oxygen or a halogen, so narrow a gap in r²SCAN was typically 45 to 65% narrower than HSE06's, which may itself be too wide."]}, "run_times": {"relaxation_and_ground_state": ["The learned potential PET-MAD, first guess at the structure, which DFT may not use (20 atoms): 11 s on 4 vCPUs (AMD EPYC).", "r²SCAN single point, 2 runs (20 atoms): 10 s (24 k-points) and 20 s (32 k-points, spin-polarised) on 4 vCPUs (AMD EPYC).", "r²SCAN relaxation, 2 runs (20 atoms): 10 s (140 k-points, 2 steps) and 17 s (72 k-points, 9 steps) on 16 vCPUs (AMD EPYC).", "r²SCAN single point with band energies (20 atoms, 32 k-points, bands at 79 k-points): 13 s on 16 vCPUs (AMD EPYC).", "r²SCAN single point with band energies (20 atoms, 32 k-points, bands at 16 k-points): 20 s on 4 vCPUs (AMD EPYC).", "r²SCAN+SOC single point with band energies (20 atoms, 24 k-points, bands at 14 k-points): 20 s on 16 vCPUs (AMD EPYC).", "Together these used 20 vCPU-minutes."]}}